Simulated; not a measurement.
{"formula": "Ba3TiAs4", "space_group": "Pnma", "property": "refractive index and optical absorption", "method": {"name": "r²SCAN+rVV10 by independent particles, moved to HSE06's gap, without excitons, local fields, phonons or spin–orbit coupling", "program": "dft", "known_error": "In our tests on 54 crystals with direct gaps over 1.2 eV, it missed the refractive index measured below the gap by 3% on average, while Abbe numbers were about a quarter too high, and absorption near the edge was often only half the measured."}, "notes": ["The onsets share the error of HSE06's gap. In our tests on 150 semiconductors to which it gave 1 to 4 eV, HSE06 missed the measured gap by 0.3 eV on average, and was up to about 1 eV too narrow in ionic ones."], "caution": "The crystal's structure or ground state is in some doubt; see the notes after the results.", "structure": {"cell": {"a": 8.833, "b": 11.028, "c": 10.052}, "sites": [["Ba", "4c", 0.1613, 0.25, 0.0906], ["Ba", "8d", 0.044, 0.5474, 0.3118], ["Ti", "4c", 0.2673, 0.25, 0.5386], ["As", "4c", 0.0298, 0.25, 0.4201], ["As", "4c", 0.2034, 0.25, 0.7682], ["As", "8d", 0.125, 0.5438, 0.9716]], "relaxed_in": "r²SCAN+rVV10", "starting_structure": "a calculated one from the Alexandria database"}, "values": {"refractive_index_at_long_wavelengths": 3.26, "electronic_permittivity": 10.7, "refractive_index_at_589_nm": 3.8, "refractive_index_at_589_nm_by_polarisation": {"along a": 3.92, "along b": 3.78, "along c": 3.72}, "birefringence_at_long_wavelengths": 0.18, "birefringence_at_589_nm": 0.204, "abbe_number": null, "onset_of_direct_absorption_at_1_per_μm_eV": 1.16, "onset_above_band_gap_eV": 0.12, "onset_of_direct_absorption_at_10_per_μm_eV": 1.66, "direct_absorption_at_589_nm_per_μm": 24, "efficiency_of_an_ideal_solar_cell_0.5_μm_thick_by_direct_absorption_percent": 29.1}, "ground_state": {"method": "r²SCAN+rVV10", "program": "dft", "energy_above_hull_meV_per_atom": 26, "magnetic_order": "none"}, "notes_on_the_results": {"notes": ["Every transition is moved up by 0.30 eV, which makes the least direct gap 1.03 eV, as in HSE06. That is also its band gap.", "The transition across r²SCAN+rVV10's least direct gap, at Γ, is weak: its Kane energy 2|p|²/m is 0.27 eV, as a mean over polarisations (0.00 along a, 0.80 along b and 0.00 along c). The first transition at that point whose mean Kane energy is 1 eV or more lies 1.12 eV higher.", "Some polarisation reaches 1 per μm at 1.05 eV, and at 1.35 eV all of them do, a spread of 0.30 eV. By axis, it is first reached at 1.30 eV along a, 1.05 eV along b and 1.35 eV along c.", "Up to 8 eV, the mean ε₂, smoothed by 0.1 eV, has peaks of 12 at 2.5 eV and 8.9 at 4.7 eV.", "Light of 589 nm lies above the direct gap, so the index there is the real part of a complex one, which we haven't tested and which can change fast with the wavelength. The mean index doesn't rise from 656 nm to 486, where it is 3.72 and 3.43, so it has no Abbe number.", "Sunlight (AM1.5G) offers 46.5 mA/cm² above the band gap of 1.03 eV, of which a film 500 nm thick on a mirror, with no reflection at its front, absorbs 42.7. With only the radiative loss of a perfect absorber with that gap, a film's efficiency would be 29.1%.", "The remaining notes are on the crystal's structure and ground state.", "At its size, the gap in r²SCAN+rVV10 is typically 20 to 40% too narrow, by our tests, and can be under half the real one."]}, "run_times": {"this_property": ["HSE06 single point with band energies (32 atoms, 8 k-points, bands at 5 k-points): 41 s on 32 vCPUs (Intel Xeon).", "r²SCAN+rVV10 single point with independent-particle optics (32 atoms, 36 k-points, 18-point k-mesh for the optics, 454 bands, k·p interpolation between the k-points): 2.1 min on 16 vCPUs (Intel Xeon).", "r²SCAN+rVV10 single point with independent-particle optics (32 atoms, 36 k-points, 1 k-point for the optics, 131 empty bands): 2.2 min on 16 vCPUs (Intel Xeon).", "Together these used 92 vCPU-minutes."]}}